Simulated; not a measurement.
{"formula": "Zr2CS", "space_group": "R3m", "property": "Bader charges", "method": {"name": "r²SCAN, with Bader's analysis of the density", "program": "our DFT code", "known_error": "In our tests on over 100 crystals, our DFT code's and VASP's mean charges of an element differed by 0.01 e in the median, and by about 0.3 e at most, in perchlorates, where our DFT code's match a calculation with all the electrons."}, "notes": ["Sites are numbered by element in the order of the structure's list, and are given only where an element's atoms differ by 0.05 e or more.", "A Bader charge is not an oxidation state: in a salt it's usually smaller, and in an alloy it also counts how the atoms share the space.", "Our own script averages the atoms' charges, and gives any maximum of the density on a bond between two like atoms of a non-metal or metalloid to those atoms.", "Electrons between the atoms, as in an electride, count as an atom's unless the density has a maximum there."], "structure": {"cell": {"a": 3.41, "c": 18.464}, "sites": [["Zr", "3a", 0, 0, 0], ["Zr", "3a", 0, 0, 0.1987], ["C", "3a", 0, 0, 0.5951], ["S", "3a", 0, 0, 0.7657]], "relaxed_in": "r²SCAN", "starting_structure": "a calculated one from the Alexandria database"}, "values": {"mean_charges_e": {"Zr": 1.77, "C": -2.17, "S": -1.37}, "charges_of_unlike_sites_e": {"Zr1": 1.67, "Zr2": 1.87}, "mean_basin_volumes_Å3": {"Zr": 13.0, "C": 14.8, "S": 21.1}}, "ground_state": {"method": "r²SCAN", "program": "our DFT code", "energy_above_hull_meV_per_atom": 23, "magnetic_order": "none"}, "notes_on_the_results": {"notes": ["The remaining notes are on the crystal's structure and ground state.", "The crystal lies 23 meV per atom above another structure of this formula, a measured one (COD 9008972) in space group P6_3/mmc."]}, "run_times": {"this_property": ["Our DFT code, r²SCAN single point with Bader charges (4 atoms, 4,000 k-points): 23 s on 4 vCPUs (Intel Xeon)."]}}